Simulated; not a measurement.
{"formula": "RbMnBr2F", "space_group": "P4/mmm", "property": "band gap", "method": {"name": "HSE06, without phonons or spin–orbit coupling", "program": "dft"}, "notes": ["Whether the gap is direct is judged in the zone of the magnetic cell, which is twice as large as the crystal's primitive cell and folds its bands.", "Excitations within a partly filled d shell can absorb light far below this gap.", "The remaining notes are on the crystal's structure and ground state.", "r²SCAN+U+rVV10 can choose the wrong magnetic order, or give one to a crystal that really has none."], "values": {"band_gap_eV": 5.04, "gap_type": "indirect", "least_direct_gap_eV": 5.08, "sizes_of_the_largest_moments_within_atomic_spheres_μB": {"Mn": 4.12}}, "structure": {"cell": {"a": 5.514, "c": 4.084}, "sites": [["Rb", "1a", 0, 0, 0], ["Mn", "1d", 0.5, 0.5, 0.5], ["Br", "2e", 0, 0.5, 0.5], ["F", "1c", 0.5, 0.5, 0]], "relaxed_in": "r²SCAN+U+rVV10 (U = 1.7 eV on Mn)", "starting_structure": "a calculated one from the Alexandria database"}, "ground_state": {"method": "r²SCAN+U+rVV10", "program": "dft", "energy_above_hull_meV_per_atom": 25, "band_gap_eV": 4.24, "magnetic_order": "antiferromagnetic"}, "notes_on_the_results": {"on_the_method": {"known_error": "We have no test on such salts of divalent manganese, and in our tests on ten ionic halides without moments, to which it gave 4 to 6 eV, HSE06 was 1.1 to 2.6 eV narrower than the measured band gap."}}, "run_times": {"this_property": ["HSE06 single point with band energies (10 atoms, 3×3×3 k-mesh, bands at 5 k-points, spin-polarised): 23 s on 16 vCPUs (Intel Xeon)."]}}